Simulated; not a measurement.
{"formula": "YAgHfS4", "space_group": "Imma", "property": "surface energy and band edges", "of": {"face": "(1 1 0)", "terminations": ["S, with YHfS2 at 0.15 Å beneath it as cut", "Ag, with S at 1.21 Å beneath it as cut"]}, "method": {"name": "r²SCAN on a slab", "program": "dft"}, "notes": ["The cut breaks 3.3 Ag–S (2.54 to 2.57 Å), 3.3 Hf–S (2.58 Å) and 3.3 Y–S (2.71 Å) bonds per nm², for the two new faces together.", "The slab's two sides differ, so its energy and stress are their means, and any pair of numbers is in the order of the terminations.", "The slab is bare and stoichiometric. A learned potential (PET-OMat) chose its cut.", "The values leave out spin–orbit coupling.", "The remaining notes are on the crystal's structure and ground state.", "r²SCAN puts Cu's and Ag's filled d levels too high, so such a compound's gap is typically 0.6 to 1.1 eV too narrow, and can close."], "caution": "Some of these results are doubtful; see the notes after them.", "values": {"mean_surface_energy_J_per_m2": null, "ionisation_energy_eV": null, "electron_affinity_eV": null}, "structure": {"cell": {"a": 7.56, "b": 7.89, "c": 11.002}, "sites": [["Ag", "4e", 0, 0.25, 0.6291], ["Y", "4a", 0, 0, 0], ["Hf", "4c", 0.25, 0.25, 0.25], ["S", "8h", 0, 0.0276, 0.249], ["S", "8i", 0.2439, 0.25, 0.0198]], "relaxed_in": "r²SCAN", "starting_structure": "a calculated one from the Alexandria database", "slab": {"atoms": 42, "thickness_A": 16.4, "surface_cell": {"a": 7.75, "b": 7.75, "gamma": 90.4}}}, "ground_state": {"method": "r²SCAN", "program": "dft", "energy_above_hull_meV_per_atom": 0, "magnetic_order": "none"}, "notes_on_the_results": {"notes": ["As cut, the slab seems to have an electric field inside, from a polar cut or from charge that passes between its sides, and it wasn't relaxed. Another termination of this face needn't have one. Such a field tilts a slab's levels, and makes its energy depend on its thickness. So its figures are unreliable, and none is given as a value."], "on_the_method": {"known_error": "None applies, since it gives no value."}}, "run_times": {"this_property": ["The learned potential PET-OMat, first guess at the structure, which DFT may not use (14 atoms): 8 s on 4 vCPUs (Intel Xeon).", "The learned potential PET-OMat, screening and relaxations of candidate slabs, 3 runs (at most 128 atoms): from 2.3 min (1 face) to 13 min (12 faces) on 16 vCPUs (AMD EPYC), summing to 18 min.", "r²SCAN single point, 20 runs: from 8 s (28 atoms, 30 k-points) to 3.3 min (84 atoms, 28 k-points, cell with vacuum) on 16 vCPUs (AMD EPYC), summing to 17 min.", "r²SCAN single point, 2 runs: 10 s (14 atoms, 45 k-points) and 27 s (28 atoms, 24 k-points) on 4 vCPUs (AMD EPYC).", "r²SCAN relaxation in a fixed cell, 6 runs (6 k-points, cell with vacuum): from 43 s (56 atoms, 6 steps) to 4.2 min (84 atoms, 11 steps) on 16 vCPUs (AMD EPYC), summing to 14 min.", "r²SCAN single point with band energies, 3 runs (84 atoms, cell with vacuum): from 2.4 min to 3.6 min (both of those: 6 k-points, bands at 17 k-points) on 16 vCPUs (AMD EPYC), summing to 8.6 min.", "r²SCAN single point with band energies, 2 runs (14 atoms, bands at 1 k-point): 7 s (3×3×3 k-mesh) and 8 s (48 k-points) on 4 vCPUs (AMD EPYC).", "HSE06 single point, 4 runs: from 17 s (14 atoms, 48 k-points) to 5.6 min (56 atoms, 6 k-points, cell with vacuum) on 16 vCPUs (AMD EPYC), summing to 8.7 min.", "Together these used 18 vCPU-hours.", "These runs were for 5 cuts of its faces together."]}}